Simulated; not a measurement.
{"subject": "Diffusion of Mg along the Σ5 (210)[001] symmetric tilt boundary of W (bcc)", "series": ["Solutes and the host's own atoms diffusing along the Σ5 (210)[001] symmetric tilt boundary of W (bcc), in which the moving element changes", "Diffusion of Mg along grain boundaries of W (bcc), in which the boundary changes", "Diffusion of Mg along the Σ5 (210)[001] symmetric tilt boundary of metals, in which the host changes"], "method": "Plane-wave PAW r²SCAN, at a cutoff of 330 eV, with no spin–orbit coupling, zero-point energy, tunnelling or entropy. The periodic cell has 146 sites and one defect, 7.1 Å from its images. Its size is fixed, as are the atoms at its second boundary, 13.2 Å away. The perfect crystal's cell has 128 sites, and meshes that are about as dense. A learned potential proposed the defect's forms and the hops between them, some of several atoms at once, within about 4.5 Å of the boundary. An optimiser of ours then relaxed on r²SCAN's forces the forms that might be lowest, and the forms and saddles of the lowest routes, aiming at 0.03 eV/Å, on 4 k-points and with a Gaussian smearing of 0.25 eV. Those runs had no spin. It passed by those of the host's hops that the potential, corrected by the case's DFT results, put about 0.3 eV or more under their route's top. For some lesser hop it found only a path that stays under the route's top, and no saddle. Hops in which atoms pass from site to site in a ring round the cell were left out. Each relaxed hop was traced from end to end, in steps that move no atom by more than about 1 Å, so a short one may have no points but its ends and its top. No frequencies were calculated. Each energy is a single point on 24 k-points, with a search for lower electronic states, extrapolated from a smearing of 0.15 eV. There the program solves a few k-points and interpolates to the rest, and the search's trials take a coarser mesh. The other methods are such single points on r²SCAN's deciding structures, on 24 k-points, scaled to their own volume of W: PBEsol (330 eV, lengths × 0.9952) and RPBE (330 eV, lengths × 1.0091). Lengths, charges and moments are r²SCAN's. A route is a chain of hops that carries Mg on without end, at least partly along the named direction, and its migration barrier is its highest point over that defect's lowest form. A guest and its vacancy or extra atom travel together, within about half the cell's width, so routes on which they part are left out. Each activation energy counts from the lowest state in its own cell, so where the boundary binds the mover it can have a higher one than the crystal and still carry more. An activation energy adds the cost of forming that defect from the lowest state of Mg in the same cell, with the host's atoms taken from or given to the perfect crystal.", "known_errors": "In random cases without a gap, a second search, twice as hard and on another potential, changed the easiest direction's value by 0.03 eV on average (2% of the mean value), and by over 0.1 eV in 4 of 32, and the other direction's by 0.02 eV on average (1% of the mean value), and by over 0.1 eV in 3 of 32. In tests, mostly of metals' grain boundaries, a new search in a cell of about twice the area changed the easiest direction's value by 0.15 eV on average (8% of the mean value), and by over 0.1 eV in 7 of 12, and the other direction's by 0.13 eV on average (6% of the mean value), and by over 0.1 eV in 3 of 11. One ordered boundary or interface at 0 K isn't a real one, which is more disordered and has many routes.", "lab_check": "This sort missed its lab check, of activation energies in metals. Differences between guests in one metal were off by 0.41 eV, or 148% of their measured size. Differences between metals' self-diffusion were off by 0.50 eV, or 54% of their measured size. Most guests' measurements are of the triple product, which includes segregation, and were compared with the route's top over the guest in the perfect crystal. The median of three of our higher-energy boundaries stood for a polycrystal. Each was taken in its easiest direction, though a real polycrystal needs the harder ones too.", "clean_boundary": {"method": "r²SCAN", "crystal": "bcc", "sigma": 5, "disorientation_deg": 36.87, "energy_J_m2": 2.856, "excess_volume_A": 0.3, "work_of_separation_J_m2": 5.21, "roomiest_hole_radius_A": 2.09, "roomiest_hole_radius_in_the_bulk_A": 1.77, "repeat_in_coincidence_cells": 4, "found_by": "A search of 7,752 trials on interatomic potentials, ranked by the learned PET-MAD, varied the grains' slide, the boundary's number of atoms and its repeat, at the crystal's composition. r²SCAN relaxed the lowest candidates, and this is the lowest of those that ended soundly, or the simplest that ties with it. Another form lies within 3% of its energy."}, "doubts": ["Some of these results are doubtful; see the notes after them."], "in_the_perfect_crystal": [{"defect": "Mg on a site", "searched": {"PET-MAD": {"starts": 5, "forms": 1}, "r²SCAN": {"forms": 1}}, "forms": [{"form": "A", "Mg": {"neighbours_A": {"W": [2.78, 2.78, 2.78, 2.78, 2.78, 2.78, 2.78, 2.78, 3.14, 3.14, 3.14, 3.14, 3.14, 3.14]}, "next_atom_beyond_those_A": 4.49, "Voronoi_volume_A3": 16.3, "from_the_nearest_W_site_A": 0.0, "Bader_charge_e": 1.59}, "over_the_lowest_form_eV": {"r²SCAN": 0.0}}], "lowest_form_over_the_lowest_state_of_Mg_here_eV": {"r²SCAN": 0.0, "PBEsol": 0.0, "RPBE": 0.0}}, {"defect": "Mg in place of W, with one W vacancy", "searched": {"PET-MAD": {"starts": 25, "forms": 6, "paths": 14}, "r²SCAN": {"forms": 2, "paths": 2}}, "forms": [{"form": "A", "Mg": {"neighbours_A": {"W": [2.75, 2.75, 2.75, 2.83, 2.83, 2.83, 2.95, 3.03, 3.03, 3.03, 3.26, 3.26, 3.26]}, "next_atom_beyond_those_A": 4.28, "Voronoi_volume_A3": 18.3, "from_the_nearest_W_site_A": 0.2, "Bader_charge_e": 1.58}, "emptiest_W_site_before_it_was_emptied": {"neighbours_A": {"W": [2.74, 2.74, 2.74, 2.74, 2.74, 2.74, 2.74, 2.74, 3.17, 3.17, 3.17, 3.17, 3.17, 3.17]}, "next_atom_beyond_those_A": 4.48, "Voronoi_volume_A3": 15.9}, "nearest_atom_to_that_site_now_A": 2.54, "Mg_to_that_A": 2.54, "over_the_lowest_form_eV": {"r²SCAN": 0.0}}, {"form": "B", "Mg": {"neighbours_A": {"W": [2.78, 2.78, 2.79, 2.79, 2.79, 2.79, 2.79, 2.79, 3.13, 3.13, 3.13, 3.14, 3.15, 3.15]}, "next_atom_beyond_those_A": 4.47, "Voronoi_volume_A3": 16.3, "from_the_nearest_W_site_A": 0.01, "Bader_charge_e": 1.59}, "emptiest_W_site_before_it_was_emptied": {"neighbours_A": {"W": [2.74, 2.74, 2.74, 2.74, 2.74, 2.74, 2.74, 2.74, 3.17, 3.17, 3.17, 3.17, 3.17, 3.17]}, "next_atom_beyond_those_A": 4.48, "Voronoi_volume_A3": 15.9}, "nearest_atom_to_that_site_now_A": 2.69, "Mg_to_that_A": 4.47, "over_the_lowest_form_eV": {"r²SCAN": 0.24}}], "lowest_form_over_the_lowest_state_of_Mg_here_eV": {"r²SCAN": 3.39, "PBEsol": 3.26, "RPBE": 3.03}, "main_hops": [{"hop": 1, "between_forms": ["A", "A"], "atoms_that_move_A": [["Mg", 2.34]], "Mg_at_the_top": {"neighbours_A": {"W": [2.7, 2.7, 2.7, 2.7, 2.7, 2.7]}, "next_atom_beyond_those_A": 3.4, "Voronoi_volume_A3": 19.9, "Bader_charge_e": 1.56}, "top_over_its_two_ends_eV": {"r²SCAN": [0.68, 0.68]}, "top_over_the_lowest_form_eV": {"r²SCAN": 0.68}}, {"hop": 2, "between_forms": ["A", "B"], "atoms_that_move_A": [["W", 2.66]], "W_at_the_top": {"neighbours_A": {"W": [2.67, 2.67, 2.67, 2.69, 2.69, 2.7]}, "next_atom_beyond_those_A": 3.22, "Voronoi_volume_A3": 19.4, "Bader_charge_e": 0.03}, "top_over_its_two_ends_eV": {"r²SCAN": [1.93, 1.68]}, "top_over_the_lowest_form_eV": {"r²SCAN": 1.93}}], "lowest_route_in_any_direction": {"hops_in_a_repeat": 7, "repeat_A": 2.74, "highest_hop": 2, "migration_barrier_eV": {"r²SCAN": 1.93, "PBEsol": 1.78, "RPBE": 1.7}}}, {"defect": "Mg as an interstitial, or on a site beside an interstitial W atom", "not_calculated": "The learned potential put this defect's forms, and any routes that it found, over 1 eV above another's."}], "at_the_boundary": [{"defect": "Mg on a site", "searched": {"PET-MAD": {"starts": 41, "forms": 26}, "r²SCAN": {"forms": 4}}, "forms": [{"form": "A", "Mg": {"height_A": 1.17, "neighbours_A": {"W": [2.89, 2.89, 2.89, 2.94, 3.0, 3.08, 3.12, 3.13, 3.14, 3.16, 3.18, 3.21, 3.24, 3.49, 3.52]}, "next_atom_beyond_those_A": 4.17, "Voronoi_volume_A3": 19.6, "from_the_nearest_W_site_A": 0.26, "Bader_charge_e": 1.59}, "over_the_lowest_form_eV": {"r²SCAN": 0.0}}, {"form": "B", "Mg": {"height_A": 1.17, "neighbours_A": {"W": [2.89, 2.89, 2.91, 2.93, 3.04, 3.1, 3.1, 3.12, 3.13, 3.15, 3.18, 3.22, 3.23, 3.49, 3.52]}, "next_atom_beyond_those_A": 4.17, "Voronoi_volume_A3": 19.6, "from_the_nearest_W_site_A": 0.3, "Bader_charge_e": 1.59}, "over_the_lowest_form_eV": {"r²SCAN": 0.04}}], "lowest_form_over_the_lowest_state_of_Mg_here_eV": {"r²SCAN": 0.0, "PBEsol": 0.0, "RPBE": 0.0}}, {"defect": "Mg in place of W, with one W vacancy", "searched": {"PET-MAD": {"starts": 296, "forms": 306, "paths": 590}, "r²SCAN": {"forms": 69, "paths": 39, "further_tops_looked_at": 34}}, "forms": [{"form": "A", "Mg": {"height_A": 1.06, "neighbours_A": {"W": [2.9, 2.93, 2.94, 2.95, 3.02, 3.09, 3.13, 3.15, 3.15, 3.17, 3.17, 3.19, 3.24]}, "next_atom_beyond_those_A": 3.57, "Voronoi_volume_A3": 19.9, "from_the_nearest_W_site_A": 0.38, "Bader_charge_e": 1.6}, "emptiest_W_site_before_it_was_emptied": {"height_A": 0.32, "neighbours_A": {"W": [2.52, 2.58, 2.63, 2.66, 2.74, 2.78, 2.79, 2.94, 3.04]}, "next_atom_beyond_those_A": 3.29, "Voronoi_volume_A3": 16.1}, "nearest_atom_to_that_site_now_A": 1.58, "Mg_to_that_A": 6.63, "host_atoms_well_off_their_sites": 2, "over_the_lowest_form_eV": {"r²SCAN": 0.0}}, {"form": "B", "Mg": {"height_A": 1.06, "neighbours_A": {"W": [2.91, 2.93, 2.94, 2.94, 3.05, 3.1, 3.11, 3.13, 3.15, 3.17, 3.18, 3.19, 3.25]}, "next_atom_beyond_those_A": 3.58, "Voronoi_volume_A3": 19.9, "from_the_nearest_W_site_A": 0.43, "Bader_charge_e": 1.6}, "emptiest_W_site_before_it_was_emptied": {"height_A": 0.32, "neighbours_A": {"W": [2.52, 2.58, 2.63, 2.66, 2.74, 2.78, 2.79, 2.94, 3.04]}, "next_atom_beyond_those_A": 3.29, "Voronoi_volume_A3": 16.1}, "nearest_atom_to_that_site_now_A": 1.67, "Mg_to_that_A": 4.07, "host_atoms_well_off_their_sites": 2, "over_the_lowest_form_eV": {"r²SCAN": 0.01}}, {"form": "C", "Mg": {"height_A": 1.06, "neighbours_A": {"W": [2.91, 2.93, 2.93, 2.94, 3.05, 3.09, 3.11, 3.13, 3.15, 3.16, 3.19, 3.2, 3.25, 3.58, 3.62, 3.79]}, "next_atom_beyond_those_A": 4.52, "Voronoi_volume_A3": 19.9, "from_the_nearest_W_site_A": 0.56, "Bader_charge_e": 1.6}, "emptiest_W_site_before_it_was_emptied": {"height_A": 0.32, "neighbours_A": {"W": [2.52, 2.58, 2.63, 2.66, 2.74, 2.78, 2.79, 2.94, 3.04]}, "next_atom_beyond_those_A": 3.29, "Voronoi_volume_A3": 16.1}, "nearest_atom_to_that_site_now_A": 1.68, "Mg_to_that_A": 2.37, "host_atoms_well_off_their_sites": 1, "over_the_lowest_form_eV": {"r²SCAN": 0.05}}, {"form": "D", "Mg": {"height_A": 2.35, "neighbours_A": {"W": [2.7, 2.74, 2.75, 2.82, 2.83, 2.84, 2.95, 3.03, 3.09, 3.19, 3.26, 3.26]}, "next_atom_beyond_those_A": 4.07, "Voronoi_volume_A3": 18.1, "from_the_nearest_W_site_A": 0.15, "Bader_charge_e": 1.55}, "emptiest_W_site_before_it_was_emptied": {"height_A": 0.32, "neighbours_A": {"W": [2.52, 2.58, 2.63, 2.66, 2.74, 2.78, 2.79, 2.94, 3.04]}, "next_atom_beyond_those_A": 3.29, "Voronoi_volume_A3": 16.1}, "nearest_atom_to_that_site_now_A": 1.69, "Mg_to_that_A": 2.66, "host_atoms_well_off_their_sites": 3, "over_the_lowest_form_eV": {"r²SCAN": 0.64}}, {"form": "E", "Mg": {"height_A": 1.08, "neighbours_A": {"W": [2.61, 2.65, 2.72, 2.74, 2.76, 2.79, 2.9, 2.93, 3.12, 3.16, 3.19, 3.2]}, "next_atom_beyond_those_A": 4.14, "Voronoi_volume_A3": 16.7, "from_the_nearest_W_site_A": 0.23, "Bader_charge_e": 1.55}, "emptiest_W_site_before_it_was_emptied": {"height_A": 0.32, "neighbours_A": {"W": [2.52, 2.58, 2.63, 2.66, 2.74, 2.78, 2.79, 2.94, 3.04]}, "next_atom_beyond_those_A": 3.29, "Voronoi_volume_A3": 16.1}, "nearest_atom_to_that_site_now_A": 1.62, "Mg_to_that_A": 5.38, "host_atoms_well_off_their_sites": 2, "over_the_lowest_form_eV": {"r²SCAN": 0.83}}, {"form": "F", "Mg": {"height_A": 0.14, "neighbours_A": {"W": [2.57, 2.57, 2.63, 2.65, 2.78, 2.86, 2.91, 3.04, 3.15]}, "next_atom_beyond_those_A": 3.34, "Voronoi_volume_A3": 17.2, "from_the_nearest_W_site_A": 0.63, "Bader_charge_e": 1.54}, "emptiest_W_site_before_it_was_emptied": {"height_A": 1.05, "neighbours_A": {"W": [2.59, 2.66, 2.68, 2.68, 2.74, 2.75, 2.83, 3.07, 3.09, 3.15, 3.21, 3.28, 3.39]}, "next_atom_beyond_those_A": 4.16, "Voronoi_volume_A3": 16.4}, "nearest_atom_to_that_site_now_A": 2.25, "Mg_to_that_A": 3.72, "over_the_lowest_form_eV": {"r²SCAN": 2.28}}, {"form": "G", "Mg": {"height_A": 1.13, "neighbours_A": {"W": [2.87, 2.88, 2.9, 2.95, 2.96, 3.11, 3.16, 3.17, 3.17, 3.17, 3.2, 3.26, 3.52, 3.54]}, "next_atom_beyond_those_A": 4.15, "Voronoi_volume_A3": 21.1, "from_the_nearest_W_site_A": 0.3, "Bader_charge_e": 1.58}, "emptiest_W_site_before_it_was_emptied": {"height_A": 1.56, "neighbours_A": {"W": [2.72, 2.73, 2.78, 2.78, 2.79, 2.81, 2.82]}, "next_atom_beyond_those_A": 3.18, "Voronoi_volume_A3": 18.0}, "nearest_atom_to_that_site_now_A": 2.63, "Mg_to_that_A": 3.13, "over_the_lowest_form_eV": {"r²SCAN": 2.41}}, {"form": "H", "Mg": {"height_A": 1.13, "neighbours_A": {"W": [2.88, 2.89, 2.9, 2.94, 2.98, 3.13, 3.16, 3.16, 3.17, 3.17, 3.2, 3.22, 3.53, 3.55]}, "next_atom_beyond_those_A": 4.14, "Voronoi_volume_A3": 21.1, "from_the_nearest_W_site_A": 0.46, "Bader_charge_e": 1.58}, "emptiest_W_site_before_it_was_emptied": {"height_A": 1.43, "neighbours_A": {"W": [2.73, 2.79, 2.83, 2.85, 2.86, 2.92, 3.05, 3.12, 3.17, 3.29, 3.31, 3.35, 3.36, 3.36, 3.41]}, "next_atom_beyond_those_A": 4.43, "Voronoi_volume_A3": 18.7}, "nearest_atom_to_that_site_now_A": 2.7, "Mg_to_that_A": 3.0, "host_atoms_well_off_their_sites": 5, "over_the_lowest_form_eV": {"r²SCAN": 2.49}}, {"form": "I", "Mg": {"height_A": 2.2, "neighbours_A": {"W": [2.76, 2.78, 2.78, 2.91, 2.93, 2.95, 2.98, 3.01, 3.13, 3.45, 3.48, 3.53]}, "next_atom_beyond_those_A": 3.89, "Voronoi_volume_A3": 20.9, "from_the_nearest_W_site_A": 0.5, "Bader_charge_e": 1.56}, "emptiest_W_site_before_it_was_emptied": {"height_A": 1.56, "neighbours_A": {"W": [2.72, 2.73, 2.78, 2.78, 2.79, 2.81, 2.82]}, "next_atom_beyond_those_A": 3.18, "Voronoi_volume_A3": 18.0}, "nearest_atom_to_that_site_now_A": 2.31, "Mg_to_that_A": 2.31, "over_the_lowest_form_eV": {"r²SCAN": 2.95}}], "lowest_form_over_the_lowest_state_of_Mg_here_eV": {"r²SCAN": 0.4, "PBEsol": 0.29, "RPBE": 0.23}, "main_hops": [{"hop": 1, "between_forms": ["one that isn't listed", "one that isn't listed"], "atoms_that_move_A": [["Mg", 3.92], ["W", 2.27], ["W", 1.69], ["W", 1.09]], "Mg_at_the_top": {"height_A": 0.38, "neighbours_A": {"W": [2.58, 2.59, 2.68, 2.68, 2.72, 2.74, 2.89, 2.91, 3.12]}, "next_atom_beyond_those_A": 3.53, "Voronoi_volume_A3": 17.2, "Bader_charge_e": 1.51}, "top_over_the_lowest_form_eV": {"r²SCAN": 2.87}}, {"hop": 2, "between_forms": ["E", "F"], "atoms_that_move_A": [["Mg", 3.89], ["W", 2.24], ["W", 1.63], ["W", 1.03]], "Mg_at_the_top": {"height_A": 0.4, "neighbours_A": {"W": [2.58, 2.59, 2.67, 2.7, 2.72, 2.75, 2.88, 2.92, 3.09]}, "next_atom_beyond_those_A": 3.57, "Voronoi_volume_A3": 17.3, "Bader_charge_e": 1.51}, "top_over_its_two_ends_eV": {"r²SCAN": [2.06, 0.61]}, "top_over_the_lowest_form_eV": {"r²SCAN": 2.89}}, {"hop": 3, "between_forms": ["H", "G"], "atoms_that_move_A": [["Mg", 2.73], ["W", 1.65], ["W", 1.6], ["W", 1.57], ["W", 1.47], ["W", 1.47]], "Mg_at_the_top": {"height_A": 0.02, "neighbours_A": {"W": [2.76, 2.77, 2.78, 2.8, 2.88, 2.88, 3.07, 3.08]}, "next_atom_beyond_those_A": 3.49, "Voronoi_volume_A3": 22.2, "Bader_charge_e": 1.55}, "top_over_its_two_ends_eV": {"r²SCAN": [0.55, 0.63]}, "top_over_the_lowest_form_eV": {"r²SCAN": 3.04}}, {"hop": 4, "between_forms": ["one that isn't listed", "one that isn't listed"], "atoms_that_move_A": [["W", 2.64]], "W_at_the_top": {"height_A": 1.14, "neighbours_A": {"W": [2.6, 2.66, 2.7, 2.8, 2.9, 2.93, 2.94, 3.22], "Mg": [2.81]}, "next_atom_beyond_those_A": 3.34, "Voronoi_volume_A3": 19.6, "Bader_charge_e": -0.15}, "top_over_the_lowest_form_eV": {"r²SCAN": 3.25}}, {"hop": 5, "between_forms": ["I", "D"], "atoms_that_move_A": [["W", 2.23], ["W", 1.53], ["W", 0.86]], "W_at_the_top": {"height_A": 0.2, "neighbours_A": {"W": [2.55, 2.58, 2.6, 2.65, 2.8, 3.16], "Mg": [2.88]}, "next_atom_beyond_those_A": 3.26, "Voronoi_volume_A3": 19.8, "Bader_charge_e": -0.21}, "top_over_its_two_ends_eV": {"r²SCAN": [0.39, 2.7]}, "top_over_the_lowest_form_eV": {"r²SCAN": 3.34}}], "lowest_route_along_[001]": {"hops_in_a_repeat": 63, "repeat_A": {"[001]": 12.68, "[1-20]": 0.0}, "highest_hop": 2, "migration_barrier_eV": {"r²SCAN": 2.89, "PBEsol": 2.93, "RPBE": 2.86}}, "lowest_route_along_[1-20]": {"hops_in_a_repeat": 38, "repeat_A": {"[001]": 0.0, "[1-20]": 7.09}, "highest_hop": 5, "migration_barrier_eV": {"r²SCAN": 3.34, "PBEsol": 3.4, "RPBE": 3.2}}}, {"defect": "Mg as an interstitial, or on a site beside an interstitial W atom", "searched": {"PET-MAD": {"starts": 339, "forms": 130, "paths": 973}, "r²SCAN": {"forms": 34, "paths": 18, "further_tops_looked_at": 41}}, "forms": [{"form": "A", "Mg": {"height_A": 0.0, "neighbours_A": {"W": [2.35, 2.35, 2.62, 2.62, 2.81, 2.81, 2.93, 2.93, 2.93, 2.93]}, "next_atom_beyond_those_A": 3.81, "Voronoi_volume_A3": 14.9, "from_the_nearest_W_site_A": 1.79, "Bader_charge_e": 1.5}, "over_the_lowest_form_eV": {"r²SCAN": 0.0}}, {"form": "B", "Mg": {"height_A": 0.0, "neighbours_A": {"W": [2.35, 2.35, 2.62, 2.62, 2.81, 2.81, 2.92, 2.93, 2.93, 2.93]}, "next_atom_beyond_those_A": 3.81, "Voronoi_volume_A3": 14.9, "from_the_nearest_W_site_A": 1.69, "Bader_charge_e": 1.5}, "over_the_lowest_form_eV": {"r²SCAN": 0.09}}, {"form": "C", "Mg": {"height_A": 0.0, "neighbours_A": {"W": [2.35, 2.35, 2.62, 2.62, 2.81, 2.82, 2.93, 2.93, 2.93, 2.94]}, "next_atom_beyond_those_A": 3.8, "Voronoi_volume_A3": 14.9, "from_the_nearest_W_site_A": 1.71, "Bader_charge_e": 1.5}, "over_the_lowest_form_eV": {"r²SCAN": 0.13}}, {"form": "D", "Mg": {"height_A": 0.0, "neighbours_A": {"W": [2.35, 2.35, 2.61, 2.62, 2.81, 2.82, 2.92, 2.93, 2.93, 2.94]}, "next_atom_beyond_those_A": 3.8, "Voronoi_volume_A3": 14.9, "from_the_nearest_W_site_A": 1.71, "Bader_charge_e": 1.5}, "over_the_lowest_form_eV": {"r²SCAN": 0.13}}, {"form": "E", "Mg": {"height_A": 0.06, "neighbours_A": {"W": [2.36, 2.36, 2.57, 2.77, 2.79, 2.82]}, "next_atom_beyond_those_A": 2.99, "Voronoi_volume_A3": 15.7, "from_the_nearest_W_site_A": 1.75, "Bader_charge_e": 1.51}, "host_atoms_well_off_their_sites": 1, "over_the_lowest_form_eV": {"r²SCAN": 0.2}}, {"form": "F", "Mg": {"height_A": 1.12, "neighbours_A": {"W": [2.58, 2.63, 2.7, 2.8, 2.84, 2.89, 2.91, 2.91, 2.95, 3.16, 3.2]}, "next_atom_beyond_those_A": 3.38, "Voronoi_volume_A3": 17.0, "from_the_nearest_W_site_A": 1.06, "Bader_charge_e": 1.55}, "W_atom_farthest_off_a_site": {"height_A": 0.07, "neighbours_A": {"W": [2.45, 2.52, 2.64, 2.72, 2.76, 2.82, 2.84, 3.09], "Mg": [2.91]}, "next_atom_beyond_those_A": 3.21, "Voronoi_volume_A3": 16.2, "from_the_nearest_W_site_A": 1.72}, "Mg_to_that_A": 2.91, "host_atoms_well_off_their_sites": 5, "over_the_lowest_form_eV": {"r²SCAN": 1.35}}], "lowest_form_over_the_lowest_state_of_Mg_here_eV": {"r²SCAN": 2.72, "PBEsol": 2.81, "RPBE": 2.76}, "main_hops": [{"hop": 1, "between_forms": ["one that isn't listed", "A"], "atoms_that_move_A": [["Mg", 3.34]], "Mg_at_the_top": {"height_A": 0.05, "neighbours_A": {"W": [2.34, 2.55, 2.6, 2.62, 2.63, 2.87, 2.93]}, "next_atom_beyond_those_A": 3.1, "Voronoi_volume_A3": 16.5, "Bader_charge_e": 1.5}, "top_over_the_lowest_form_eV": {"r²SCAN": 0.63}}, {"hop": 2, "between_forms": ["E", "C"], "atoms_that_move_A": [["Mg", 1.76], ["W", 1.27], ["W", 1.11], ["W", 1.08], ["W", 0.93], ["W", 0.9]], "Mg_at_the_top": {"height_A": 0.05, "neighbours_A": {"W": [2.34, 2.58, 2.58, 2.62, 2.62, 2.87, 2.93, 3.14, 3.15]}, "next_atom_beyond_those_A": 3.5, "Voronoi_volume_A3": 16.5, "Bader_charge_e": 1.5}, "top_over_its_two_ends_eV": {"r²SCAN": [0.47, 0.53]}, "top_over_the_lowest_form_eV": {"r²SCAN": 0.66}}, {"hop": 3, "between_forms": ["one that isn't listed", "one that isn't listed"], "atoms_that_move_A": [["W", 2.39], ["Mg", 2.3], ["W", 1.14], ["W", 1.05]], "Mg_at_the_top": {"height_A": 1.12, "neighbours_A": {"W": [2.52, 2.53, 2.59, 2.61, 2.78, 2.79, 2.79, 2.9, 3.03]}, "next_atom_beyond_those_A": 3.27, "Voronoi_volume_A3": 16.0, "Bader_charge_e": 1.52}, "top_over_the_lowest_form_eV": {"r²SCAN": 2.25}}, {"hop": 4, "between_forms": ["D", "F"], "atoms_that_move_A": [["Mg", 2.15], ["W", 1.8], ["W", 1.8], ["W", 1.65]], "Mg_at_the_top": {"height_A": 0.73, "neighbours_A": {"W": [2.44, 2.52, 2.56, 2.73, 2.75, 2.82, 2.93, 3.05]}, "next_atom_beyond_those_A": 3.27, "Voronoi_volume_A3": 16.5, "Bader_charge_e": 1.51}, "top_over_its_two_ends_eV": {"r²SCAN": [2.18, 0.97]}, "top_over_the_lowest_form_eV": {"r²SCAN": 2.32}}], "lowest_route_along_[001]": {"hops_in_a_repeat": 6, "repeat_A": {"[001]": 12.68, "[1-20]": 0.0}, "highest_hop": 2, "migration_barrier_eV": {"r²SCAN": 0.66, "PBEsol": 0.47, "RPBE": 0.47}}, "lowest_route_along_[1-20]": {"hops_in_a_repeat": 19, "repeat_A": {"[001]": 0.0, "[1-20]": 7.09}, "highest_hop": 4, "migration_barrier_eV": {"r²SCAN": 2.32, "PBEsol": 2.05, "RPBE": 1.97}}}], "result": {"in the perfect crystal": {"carried_in_r²SCAN_by": "Mg in place of W, with one W vacancy", "activation_energy_eV": {"r²SCAN": 5.32, "PBEsol": 5.04, "RPBE": 4.74}}, "along [001]": {"carried_in_r²SCAN_by": "Mg in place of W, with one W vacancy", "activation_energy_eV": {"r²SCAN": 3.29, "PBEsol": 3.22, "RPBE": 3.09}}, "along [1-20]": {"carried_in_r²SCAN_by": "Mg in place of W, with one W vacancy", "activation_energy_eV": {"r²SCAN": 3.74, "PBEsol": 3.69, "RPBE": 3.43}}, "segregation_energy_eV_negative_if_bound": {"r²SCAN": -0.9, "PBEsol": -0.73, "RPBE": -0.8}, "easiest_top_over_the_lowest_state_in_the_perfect_crystal_eV": {"r²SCAN": 2.39, "PBEsol": 2.49, "RPBE": 2.29}, "easiest_direction_less_the_perfect_crystal_eV": {"r²SCAN": -2.03, "PBEsol": -1.81, "RPBE": -1.65}, "agreement": "The methods agree on the sign. In r²SCAN, PBEsol and RPBE the activation energy is lower along the boundary. They span 0.38 eV, or 19% of the largest.", "with_the_segregation_energy_counted": {"about": "That difference plus the segregation energy is the change in the activation energy of the flux of Mg, while it's dilute and in equilibrium with the perfect crystal. A strongly bound one soon fills its sites, and then gains less.", "easiest_direction_less_the_perfect_crystal_eV": {"r²SCAN": -2.93, "PBEsol": -2.54, "RPBE": -2.45}, "agreement": "The methods agree on the sign. In r²SCAN, PBEsol and RPBE that flux has a lower activation energy along the boundary. They span 0.48 eV, or 16% of the largest."}, "log10_rates": {"about": "The common logarithm of (kT/h) exp(−E/kT), per second, with that activation energy as E. The prefactor is assumed, and entropies and correlation are left out, so it may be off by a few powers of ten.", "at_100_C": {"easiest direction": {"r²SCAN": -31.5, "PBEsol": -30.6, "RPBE": -28.8, "spread": 2.7}, "perfect crystal": {"r²SCAN": -59.0, "PBEsol": -55.2, "RPBE": -51.1, "spread": 7.9}}, "at_400_C": {"easiest direction": {"r²SCAN": -11.5, "PBEsol": -11.0, "RPBE": -10.0, "spread": 1.5}, "perfect crystal": {"r²SCAN": -26.7, "PBEsol": -24.6, "RPBE": -22.3, "spread": 4.4}}}}, "structures": {"of": "Mg in place of W, with one W vacancy, at the boundary, relaxed in r²SCAN", "cell_A": [[12.676, 0.0, 0.0], [0.0, 7.0861, 0.0], [0.0, 0.0, 26.4684]], "boundary_at_z_A": 13.23, "symbols": "W W W W W W W W W W W W W W W W W W W W W W W W W W W W W W W W W W W W W W W W W W W W W W W W W W W W W W W W W W W W W W W W W W W W W W W W W W W W W W W W W W W W W W W W W W W W W W W W W W W W W W W W W W W W W W W W W W W W W W W W W W W W W W W W W W W W W W W W W W W W W W W W Mg", "lowest_form_A": [[3.17, 1.64, 0.0], [10.77, 1.75, 0.14], [0.67, 1.76, 0.32], [5.54, 4.14, 1.03], [8.75, 4.18, 1.05], [2.37, 4.17, 1.06], [11.91, 4.21, 1.06], [7.13, 6.47, 1.43], [4.02, 6.43, 1.46], [10.3, 6.39, 1.52], [0.83, 6.36, 1.56], [5.5, 6.36, 24.9], [8.72, 6.39, 24.95], [2.32, 6.43, 25.01], [11.88, 6.47, 25.04], [7.11, 4.21, 25.4], [3.97, 4.17, 25.41], [10.26, 4.18, 25.42], [0.79, 4.14, 25.44], [5.67, 1.76, 26.15], [8.24, 1.75, 26.32], [5.57, 1.47, 2.3], [8.8, 1.44, 2.4], [2.4, 1.43, 2.49], [11.91, 1.41, 2.53], [7.17, 3.59, 3.11], [3.98, 3.59, 3.12], [10.34, 3.58, 3.14], [0.81, 3.57, 3.15], [5.58, 5.75, 3.72], [8.74, 5.74, 3.75], [2.42, 5.73, 3.77], [11.92, 5.72, 3.79], [7.16, 0.76, 4.48], [4.01, 0.76, 4.5], [10.32, 0.76, 4.53], [0.83, 0.75, 4.54], [5.59, 2.91, 5.21], [8.75, 2.91, 5.23], [2.42, 2.9, 5.25], [11.92, 2.9, 5.27], [7.17, 5.04, 5.9], [4.01, 5.04, 5.91], [10.33, 5.04, 5.92], [0.83, 5.04, 5.93], [5.6, 0.08, 6.62], [8.75, 0.08, 6.63], [2.43, 7.16, 6.64], [11.92, 7.16, 6.65], [7.17, 2.22, 7.36], [4.01, 2.21, 7.36], [10.34, 2.21, 7.37], [0.84, 2.2, 7.37], [5.6, 4.36, 8.04], [8.76, 4.36, 8.04], [2.43, 4.35, 8.04], [11.93, 4.35, 8.05], [7.17, 6.49, 8.77], [4.01, 6.49, 8.76], [10.34, 6.49, 8.78], [0.84, 6.48, 8.78], [5.59, 1.53, 9.48], [8.75, 1.52, 9.49], [2.43, 1.51, 9.49], [11.93, 1.51, 9.5], [7.18, 3.69, 10.15], [4.01, 3.68, 10.14], [10.35, 3.67, 10.16], [0.84, 3.66, 10.15], [5.62, 5.83, 10.91], [8.79, 5.81, 10.89], [2.44, 5.8, 10.86], [11.96, 5.8, 10.87], [7.2, 0.84, 11.66], [3.97, 0.83, 11.65], [10.35, 0.81, 11.73], [0.81, 0.8, 11.73], [5.58, 2.99, 12.21], [8.77, 3.01, 12.22], [2.41, 2.98, 12.21], [11.93, 2.99, 12.22], [7.29, 5.33, 13.04], [10.51, 5.37, 13.04], [4.01, 5.3, 13.03], [13.62, 5.36, 13.04], [7.14, 2.96, 14.28], [3.92, 2.95, 14.28], [10.29, 2.9, 14.3], [0.77, 2.9, 14.3], [8.64, 0.56, 14.68], [2.37, 0.57, 14.68], [11.85, 0.56, 14.65], [7.11, 5.55, 15.61], [3.81, 5.56, 15.59], [10.21, 5.58, 15.58], [0.67, 5.58, 15.58], [5.5, 3.42, 16.36], [8.68, 3.43, 16.36], [2.31, 3.44, 16.36], [11.83, 3.43, 16.37], [7.09, 1.29, 16.93], [3.89, 1.29, 16.93], [10.26, 1.28, 16.95], [0.73, 1.29, 16.95], [5.49, 6.3, 17.66], [8.67, 6.29, 17.7], [2.31, 6.29, 17.7], [11.83, 6.29, 17.7], [7.08, 4.16, 18.44], [3.9, 4.16, 18.44], [10.25, 4.16, 18.45], [0.74, 4.16, 18.45], [5.5, 2.03, 19.11], [8.68, 2.03, 19.11], [2.33, 2.04, 19.12], [11.84, 2.03, 19.13], [7.09, 7.01, 19.81], [3.91, 7.01, 19.81], [10.26, -0.07, 19.83], [0.74, -0.07, 19.84], [5.5, 4.91, 20.54], [8.68, 4.9, 20.56], [2.33, 4.9, 20.57], [11.85, 4.9, 20.58], [7.09, 2.78, 21.2], [3.92, 2.78, 21.22], [10.26, 2.78, 21.24], [0.75, 2.78, 21.26], [5.51, 0.64, 21.93], [8.69, 0.65, 21.95], [2.33, 0.65, 21.97], [11.85, 0.65, 21.99], [7.1, 5.64, 22.67], [3.92, 5.64, 22.69], [10.27, 5.65, 22.71], [0.76, 5.66, 22.74], [5.53, 3.5, 23.32], [8.67, 3.51, 23.34], [2.36, 3.51, 23.36], [11.85, 3.52, 23.37], [7.1, 1.36, 23.94], [3.94, 1.37, 23.98], [10.22, 1.39, 24.07], [0.77, 1.42, 24.16], [5.52, 7.59, 14.3]], "top_of_the_easiest_route_A": [[3.17, 1.64, 0.0], [10.77, 1.75, 0.14], [0.67, 1.76, 0.32], [5.54, 4.14, 1.03], [8.75, 4.18, 1.05], [2.37, 4.17, 1.06], [11.91, 4.21, 1.06], [7.13, 6.47, 1.43], [4.02, 6.43, 1.46], [10.3, 6.39, 1.52], [0.83, 6.36, 1.56], [5.5, 6.36, 24.9], [8.72, 6.39, 24.95], [2.32, 6.43, 25.01], [11.88, 6.47, 25.04], [7.11, 4.21, 25.4], [3.97, 4.17, 25.41], [10.26, 4.18, 25.42], [0.79, 4.14, 25.44], [5.67, 1.76, 26.15], [8.24, 1.75, 26.32], [5.56, 1.44, 2.3], [8.79, 1.41, 2.4], [2.39, 1.39, 2.49], [11.9, 1.38, 2.53], [7.16, 3.55, 3.1], [3.97, 3.54, 3.11], [10.34, 3.54, 3.13], [0.8, 3.53, 3.15], [5.57, 5.7, 3.72], [8.74, 5.69, 3.76], [2.4, 5.68, 3.78], [11.9, 5.67, 3.8], [7.15, 0.7, 4.47], [4.0, 0.69, 4.49], [10.31, 0.69, 4.53], [0.81, 0.69, 4.54], [5.57, 2.83, 5.2], [8.74, 2.83, 5.23], [2.4, 2.83, 5.24], [11.9, 2.83, 5.28], [7.15, 4.96, 5.9], [3.99, 4.95, 5.9], [10.32, 4.96, 5.92], [0.82, 4.96, 5.93], [5.58, -0.01, 6.6], [8.74, -0.01, 6.64], [2.4, 7.08, 6.64], [11.9, 7.07, 6.66], [7.15, 2.11, 7.34], [3.98, 2.11, 7.35], [10.32, 2.11, 7.37], [0.81, 2.1, 7.38], [5.56, 4.23, 8.01], [8.73, 4.24, 8.03], [2.4, 4.22, 8.03], [11.92, 4.23, 8.07], [7.15, 6.38, 8.74], [3.98, 6.37, 8.71], [10.32, 6.37, 8.78], [0.81, 6.38, 8.76], [5.56, 1.38, 9.48], [8.74, 1.38, 9.52], [2.4, 1.4, 9.55], [11.91, 1.39, 9.54], [7.14, 3.53, 10.12], [3.94, 3.5, 10.18], [10.32, 3.54, 10.14], [0.88, 3.51, 10.22], [5.53, 5.67, 10.75], [8.7, 5.63, 10.88], [2.4, 5.69, 10.72], [11.98, 5.67, 10.88], [7.18, 0.65, 11.76], [3.93, 0.7, 11.73], [10.32, 0.61, 11.78], [0.83, 0.68, 11.9], [5.58, 2.84, 12.16], [8.72, 2.93, 12.19], [11.88, 2.92, 12.19], [8.94, 5.36, 13.47], [6.47, 5.42, 13.18], [11.55, 5.35, 13.43], [14.03, 5.31, 13.1], [7.16, 2.96, 14.27], [3.93, 2.72, 14.17], [10.28, 2.9, 14.29], [0.77, 2.89, 14.21], [5.5, 0.68, 14.71], [8.68, 0.73, 14.77], [2.36, 0.65, 14.66], [11.88, 0.73, 14.75], [7.13, 5.7, 15.68], [3.94, 5.68, 15.52], [10.29, 5.73, 15.75], [0.74, 5.7, 15.63], [5.51, 3.56, 16.26], [8.72, 3.58, 16.35], [2.35, 3.56, 16.25], [11.86, 3.57, 16.33], [7.1, 1.43, 16.96], [3.94, 1.41, 16.93], [10.29, 1.43, 17.0], [0.78, 1.42, 16.96], [5.51, 6.4, 17.67], [8.7, 6.41, 17.74], [2.37, 6.4, 17.66], [11.88, 6.41, 17.74], [7.1, 4.27, 18.43], [3.93, 4.26, 18.39], [10.29, 4.27, 18.48], [0.78, 4.26, 18.43], [5.52, 2.14, 19.08], [8.7, 2.14, 19.12], [2.36, 2.13, 19.09], [11.87, 2.14, 19.13], [7.1, 7.1, 19.82], [3.93, 7.1, 19.8], [10.29, 0.02, 19.86], [0.78, 0.02, 19.85], [5.52, 4.98, 20.53], [8.7, 4.98, 20.56], [2.36, 4.98, 20.55], [11.87, 4.98, 20.58], [7.1, 2.85, 21.2], [3.94, 2.85, 21.2], [10.28, 2.85, 21.26], [0.78, 2.86, 21.26], [5.52, 0.71, 21.92], [8.7, 0.71, 21.95], [2.35, 0.71, 21.96], [11.87, 0.72, 22.0], [7.11, 5.69, 22.68], [3.94, 5.69, 22.68], [10.28, 5.7, 22.72], [0.77, 5.71, 22.75], [5.53, 3.54, 23.32], [8.68, 3.55, 23.34], [2.37, 3.56, 23.35], [11.86, 3.56, 23.36], [7.11, 1.39, 23.94], [3.95, 1.4, 23.97], [10.23, 1.42, 24.07], [0.78, 1.45, 24.16], [3.92, 5.09, 12.84]]}, "notes_on_the_results": {"doubts": ["For Mg in place of W, with one W vacancy, at the boundary: its highest hop along [001] moves 4 atoms at once, by 8.8 Å in all, in a cell only 7.1 Å wide, so its barrier may depend on that width.", "For Mg as an interstitial, or on a site beside an interstitial W atom, at the boundary: its highest hop along [001] moves 6 atoms at once, by 7.1 Å in all, in a cell only 7.1 Å wide, so its barrier may depend on that width.", "For Mg as an interstitial, or on a site beside an interstitial W atom, at the boundary: its highest hop along [1-20] moves 4 atoms at once, by 7.4 Å in all, in a cell only 7.1 Å wide, so its barrier may depend on that width."]}, "run_times": ["search for forms and paths on the learned potential PET-MAD, 33 runs (127 to 147 atoms): 2 to 3,265 s each on 8 vCPUs (AMD EPYC 9755).", "search for forms and paths on the learned potential PET-MAD, 2 runs (145 to 147 atoms): 7,439 to 10,851 s each on 16 vCPUs (AMD EPYC 9755).", "force constants on the learned potential PET-MAD, from which DFT's optimiser starts, 32 runs (145 to 147 atoms): 51 to 632 s each on 8 vCPUs (AMD EPYC 9755).", "r²SCAN relaxations of forms, paths and saddles in the DFT code, 41 runs (145 to 147 atoms): 12 to 388 s each on one H100.", "r²SCAN single point, with a search for lower electronic states, in the DFT code, 31 runs (127 to 147 atoms): 27 to 68 s each on one H100.", "PBEsol stresses of the perfect crystal, for its lattice, in the DFT code (1 atoms): 4 s on 16 vCPUs (AMD EPYC).", "PBEsol single point, with a search for lower electronic states, in the DFT code, 14 runs (127 to 147 atoms): 17 to 37 s each on one H100.", "RPBE stresses of the perfect crystal, for its lattice, in the DFT code (1 atoms): 5 s on 16 vCPUs (AMD EPYC).", "RPBE single point, with a search for lower electronic states, in the DFT code, 14 runs (127 to 147 atoms): 16 to 25 s each on one H100.", "r²SCAN single point, with a search for lower electronic states, in the DFT code, 2 runs (128 to 146 atoms): 241 to 611 s each on 16 vCPUs (AMD EPYC, Intel Xeon).", "PBEsol single point, with a search for lower electronic states, in the DFT code, 2 runs (128 to 146 atoms): 88 to 849 s each on 16 vCPUs (AMD EPYC, Intel Xeon).", "RPBE single point, with a search for lower electronic states, in the DFT code, 2 runs (128 to 146 atoms): 81 to 449 s each on 16 vCPUs (AMD EPYC, Intel Xeon).", "r²SCAN relaxations of forms, paths and saddles in the DFT code, 5 runs (127 to 128 atoms): 307 to 524 s each on 8 vCPUs (AMD EPYC 9755)."]}